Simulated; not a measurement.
{"formula": "CaFe2O(BO3)2", "space_group": "R32", "property": "infrared spectrum", "method": {"name": "r²SCAN+U (U = 2.5 eV on Fe), from the harmonic vibrations at Γ and the Born charges, with those charges from Berry phases, and with the electronic permittivity in HSE06", "program": "dft", "known_error": "In our tests of r²SCAN on 200 measured infrared and Raman lines of 41 crystals, half of the frequencies were within 1.6% and nine in ten within 7%, soft ones worst, but no intensity was compared with a measurement; none of those tests was on a magnet."}, "notes": ["In our tests HSE06's electronic permittivity was 5% below the measured one in MnO, and 7 to 25% below PBEsol+U's in four oxides.", "By symmetry, the optical modes are 5A1, seen in Raman spectra alone; 6A2, seen in infrared spectra alone; and 11E, seen in both Raman and infrared spectra.", "Only a few kinds of bond are examined in naming a mode's motion, so it may also stretch others.", "The magnetic order has less symmetry than the atoms, and the modes are averaged over its domains, so any splitting that it causes is left out.", "The lines are at their harmonic, transverse frequencies. Stability away from Γ wasn't calculated. Intensities are areas, averaged over directions and for a mole of the formula as it's written. A relative one has the largest as 100, and is null where symmetry forbids the line. Brackets give the direction of the field that is absorbed. Only the main shares of the kinetic energy are given.", "The remaining notes are on the crystal's structure and ground state.", "In our tests on oxides, the gap in r²SCAN with a U missed measured ones by 0.5 eV on average, and was about as often too wide as too narrow.", "r²SCAN+U can choose the wrong magnetic order, or give one to a crystal that really has none."], "caution": "Some of these results are doubtful; see the notes after them.", "values": {"infrared_active_lines": 17, "strongest_line_cm-1": 1234, "its_intensity_km_per_mol": 6155, "total_intensity_km_per_mol": 10501, "highest_polar_longitudinal_frequency_cm-1": 1372, "lines": [{"frequency_cm-1": 28, "symmetry": "E (⊥ c)", "relative_intensity": 0, "raman_active": true, "kinetic_energy": "O 70%, Fe 23%"}, {"frequency_cm-1": 122, "symmetry": "E (⊥ c)", "relative_intensity": 0, "raman_active": true, "kinetic_energy": "O 73%, Fe 22%"}, {"frequency_cm-1": 181, "symmetry": "E (⊥ c)", "relative_intensity": 2, "raman_active": true, "kinetic_energy": "O 50%, Ca 37%"}, {"frequency_cm-1": 195, "symmetry": "A2 (∥ c)", "relative_intensity": 2, "raman_active": false, "kinetic_energy": "O 67%, Fe 28%"}, {"frequency_cm-1": 213, "symmetry": "E (⊥ c)", "relative_intensity": 4, "raman_active": true, "kinetic_energy": "O 77%"}, {"frequency_cm-1": 213, "symmetry": "A1", "relative_intensity": null, "raman_active": true, "kinetic_energy": "O 84%", "motion": "shifts BO₃ groups"}, {"frequency_cm-1": 256, "symmetry": "E (⊥ c)", "relative_intensity": 0, "raman_active": true, "kinetic_energy": "O 45%, Ca 29%, Fe 26%"}, {"frequency_cm-1": 261, "symmetry": "A2 (∥ c)", "relative_intensity": 4, "raman_active": false, "kinetic_energy": "Ca 83%"}, {"frequency_cm-1": 347, "symmetry": "A1", "relative_intensity": null, "raman_active": true, "kinetic_energy": "Fe 58%, O 40%"}, {"frequency_cm-1": 386, "symmetry": "E (⊥ c)", "relative_intensity": 12, "raman_active": true, "kinetic_energy": "O 57%, Fe 34%"}, {"frequency_cm-1": 398, "symmetry": "E (⊥ c)", "relative_intensity": 9, "raman_active": true, "kinetic_energy": "O 62%, Fe 28%"}, {"frequency_cm-1": 415, "symmetry": "A2 (∥ c)", "relative_intensity": 8, "raman_active": false, "kinetic_energy": "O 75%", "motion": "turns BO₃ groups"}, {"frequency_cm-1": 485, "symmetry": "A1", "relative_intensity": null, "raman_active": true, "kinetic_energy": "O 45%, Fe 38%, B 17%"}, {"frequency_cm-1": 658, "symmetry": "E (⊥ c)", "relative_intensity": 1, "raman_active": true, "kinetic_energy": "O 88%", "motion": "bends BO₃ groups"}, {"frequency_cm-1": 660, "symmetry": "E (⊥ c)", "relative_intensity": 6, "raman_active": true, "kinetic_energy": "O 88%", "motion": "bends BO₃ groups"}, {"frequency_cm-1": 716, "symmetry": "A2 (∥ c)", "relative_intensity": 8, "raman_active": false, "kinetic_energy": "B 76%, O 24%", "motion": "bends BO₃ groups"}, {"frequency_cm-1": 739, "symmetry": "A1", "relative_intensity": null, "raman_active": true, "kinetic_energy": "B 67%, O 32%", "motion": "bends BO₃ groups"}, {"frequency_cm-1": 925, "symmetry": "A2 (∥ c)", "relative_intensity": 11, "raman_active": false, "kinetic_energy": "O 89%", "motion": "stretches Fe–O"}, {"frequency_cm-1": 973, "symmetry": "A2 (∥ c)", "relative_intensity": 0, "raman_active": false, "kinetic_energy": "O 100%", "motion": "stretches B–O symmetrically"}, {"frequency_cm-1": 974, "symmetry": "A1", "relative_intensity": null, "raman_active": true, "kinetic_energy": "O 99%", "motion": "stretches B–O symmetrically"}, {"frequency_cm-1": 1234, "symmetry": "E (⊥ c)", "relative_intensity": 100, "raman_active": true, "kinetic_energy": "B 74%, O 26%", "motion": "stretches B–O antisymmetrically"}, {"frequency_cm-1": 1243, "symmetry": "E (⊥ c)", "relative_intensity": 3, "raman_active": true, "kinetic_energy": "B 74%, O 26%", "motion": "stretches B–O antisymmetrically"}]}, "structure": {"cell": {"a": 4.927, "c": 24.367}, "sites": [["Ca", "3a", 0, 0, 0], ["Fe", "6c", 0, 0, 0.4271], ["B", "6c", 0, 0, 0.2702], ["O", "3b", 0, 0, 0.5], ["O", "18f", 0.0145, 0.7289, 0.2716]], "relaxed_in": "r²SCAN+U (U = 2.5 eV on Fe)", "starting_structure": "a calculated one from the Alexandria database"}, "ground_state": {"method": "r²SCAN+U", "program": "dft", "energy_above_hull_meV_per_atom": 73, "magnetic_order": "antiferromagnetic"}, "notes_on_the_results": {"notes": ["The Born charges, as means over directions and each element's atoms, are 2.64 for Ca, 2.86 for Fe, 2.28 for B and −1.84 for O. A line's dipole needn't follow from the mean Born charges, since their principal values run from 0.56 to 3.14 for B and from −3.20 to −0.79 for O.", "The lowest vibration at Γ, at 28 cm⁻¹, is too near zero to tell whether the crystal would distort."]}, "run_times": {"this_property": ["r²SCAN+U finite-difference Γ-point phonons with their ground state (24 atoms, 36 k-points, spin-polarised): 7.4 min on 16 vCPUs (AMD EPYC).", "r²SCAN+U single point with Berry-phase polarisation, 37 runs (24 atoms, 75 k-points, spin-polarised): 17 to 37 s each on 16 vCPUs (AMD EPYC), summing to 16 min.", "HSE06 single point (24 atoms, 9 k-points, spin-polarised): 28 s on 16 vCPUs (AMD EPYC).", "HSE06 DFPT permittivity and Born charges with their ground state (24 atoms, 9 k-points, further k-points of its own for the field's response, spin-polarised): 2.2 min on 32 vCPUs (AMD EPYC).", "Together these used 7.6 vCPU-hours."]}}